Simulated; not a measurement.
{"formula": "CuInGeSe4", "space_group": "I-4", "property": "surface energy and band edges", "of": {"face": "(1 0 0)", "termination": "half a plane of Se, with half a plane of Se at 0.18 Å and CuInGe at 1.54 Å beneath it as cut"}, "method": {"name": "r²SCAN+rVV10 on a slab, with HSE06 for the band edges that are marked so", "program": "dft", "known_error": "In our tests on ten faces, ionisation energies were on average 0.4 eV off in HSE06 and 0.8 in r²SCAN, and up to 1.1 and 1.7 too low (MgO), and seven faces' affinities 0.3 and 0.4 eV off on average, and up to 0.9 and 1.2; the surface energy is untested."}, "notes": ["The band edges are the crystal's own, and leave out the face's states in the gap.", "The cut isn't flat, but goes round some atoms.", "The cut breaks 3.3 Cu–Se (2.40 Å) and 3.3 In–Se (2.60 Å) bonds per nm², for the two new faces together.", "The slab is bare and stoichiometric. A learned potential (PET-OMat) chose its cut and starting positions, from which r²SCAN+rVV10 relaxed it, with its middle held. A reconstruction may have been missed.", "The remaining notes are on the crystal's structure and ground state.", "r²SCAN+rVV10 puts Cu's and Ag's filled d levels too high, so such a compound's gap is typically 0.6 to 1.1 eV too narrow, and can close."], "values": {"surface_energy_J_per_m2": 0.56, "ionisation_energy_eV": 5.88, "electron_affinity_eV": 4.85, "ionisation_energy_hse06_eV": 6.38, "electron_affinity_hse06_eV": 4.64, "gap_at_face_eV": 0.8, "filled_surface_states_above_valence_top_eV": 0.24, "tensile_surface_stress_averaged_over_directions_N_per_m": -0.1, "outer_atoms_move_out_from_slab_middle_A": {"Se": -0.01}}, "structure": {"cell": {"a": 5.744, "c": 10.655}, "sites": [["Cu", "2a", 0, 0, 0], ["In", "2b", 0, 0, 0.5], ["Ge", "2c", 0, 0.5, 0.25], ["Se", "8g", 0.2372, 0.232, 0.137]], "relaxed_in": "r²SCAN+rVV10", "starting_structure": "a calculated one from the Materials Project", "slab": {"atoms": 42, "thickness_A": 17.2, "surface_cell": {"a": 5.74, "b": 10.65, "gamma": 90.0}}}, "ground_state": {"method": "r²SCAN+rVV10", "program": "dft", "energy_above_hull_meV_per_atom": 0, "magnetic_order": "none"}, "run_times": {"this_property": ["The learned potential PET-OMat, first guess at the structure, which DFT may not use (7 atoms): 10 s on 4 vCPUs (AMD EPYC).", "The learned potential PET-OMat, screening and relaxations of candidate slabs, 3 runs (at most 128 atoms): from 49 s (1 face) to 5.8 min (13 faces) on 16 vCPUs (AMD EPYC), summing to 8.1 min.", "r²SCAN+rVV10 relaxation in a fixed cell, 9 runs (cell with vacuum): from 21 s (21 atoms, 9 k-points, 5 steps) to 5.3 min (56 atoms, 21 k-points, 7 steps) on 16 vCPUs (AMD EPYC), summing to 15 min.", "r²SCAN+rVV10 single point, 22 runs: from 17 s (28 atoms, 16 k-points, cell with vacuum) to 5.0 min (56 atoms, 50 k-points, cell with vacuum) on 16 vCPUs (AMD EPYC), summing to 29 min.", "r²SCAN+rVV10 single point, 7 runs: from 15 s (7 atoms, 60 k-points) to 47 s (28 atoms, 6 k-points, cell with vacuum) on 4 vCPUs (AMD EPYC), summing to 3.0 min.", "r²SCAN+rVV10 single point with band energies, 3 runs (cell with vacuum): from 71 s (28 atoms, 16 k-points, bands at 38 k-points) to 2.4 min (56 atoms, 8 k-points, bands at 22 k-points) on 16 vCPUs (AMD EPYC), summing to 4.9 min.", "r²SCAN+rVV10 single point with band energies, 2 runs (7 atoms, bands at 1 k-point): 10 s (4×4×4 k-mesh) and 11 s (5×5×5 k-mesh) on 4 vCPUs (AMD EPYC).", "HSE06 single point with band energies (7 atoms, 5×5×5 k-mesh, bands at 2 k-points): 23 s on 16 vCPUs (AMD EPYC).", "HSE06 single point, 4 runs (cell with vacuum): from 53 s (21 atoms, 9 k-points) to 9.2 min (42 atoms, 8 k-points) on 16 vCPUs (AMD EPYC), summing to 15 min.", "Together these used 19 vCPU-hours.", "These runs were for 5 cuts of its faces together."]}}